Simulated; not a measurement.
{"formula": "RbF", "space_group": "Fm-3m", "property": "a first look at the mean thermal expansion and, from orthorhombic up, each axis's", "method": {"name": "quasi-harmonic phonons in a learned potential, starting from the crystal as relaxed in r²SCAN", "program": "the learned potential PET-MAD", "settings": {"potential": "PET-MAD"}, "run_in": "PET-MAD", "by_quantity": ["bulk modulus: PET-MAD, Reuss's bound at 300 K, on a structure that the potential relaxed and DFT didn't", "Grüneisen parameter, linear thermal expansion: PET-MAD, quasi-harmonic to first order, on a structure that the potential relaxed and DFT didn't, at 300 K", "heat capacity: PET-MAD, quasi-harmonic to first order, at constant pressure, on a structure that the potential relaxed and DFT didn't, at 300 K"], "in_general": "The potential, not DFT, relaxes the crystal, whose phonons are calculated with it pulled and pushed. Grüneisen's relation gives the expansion, at the volume of 0 K. A potential's phonons can change erratically with strain. Which axis expands most is often wrong. The potential gives the forces and stresses. Our own scripts relax the crystal and take its compliance and force constants by finite differences, phonopy interpolates those, and the scripts sum over the modes.", "caveats": ["This first-order formula was chosen here over the full quasi-harmonic one because it matched measured expansions better, and this crystal may have been among those compared."]}, "values": {"mean_linear_thermal_expansion_at_300_K_by_a_learned_potential_in_10⁻⁶/K": 45.1, "mean_linear_thermal_expansion_from_300_to_1000_K_by_a_learned_potential_in_10⁻⁶/K": null, "mean_Grüneisen_parameter_at_300_K_by_a_learned_potential": 2.22, "thermal_pressure_coefficient_at_300_K_by_a_learned_potential_in_MPa/K": 3.93, "Reuss_bulk_modulus_at_300_K_by_a_learned_potential_in_GPa": "23.7 (and 31.4 at 0 K without vibrations)", "heat_capacity_at_constant_pressure_at_300_K_by_a_learned_potential_in_J/(K·mol_of_atoms)": 26.2, "thermal_expansion_along_a_at_300_K_by_a_learned_potential_in_10⁻⁶/K": 45.1, "thermal_expansion_along_b_at_300_K_by_a_learned_potential_in_10⁻⁶/K": 45.1, "thermal_expansion_along_c_at_300_K_by_a_learned_potential_in_10⁻⁶/K": 45.1}, "structure": {"cell": {"a": 5.636}, "sites": [["Rb", "4a", 0, 0, 0], ["F", "4b", 0.5, 0.5, 0.5]], "relaxed_in": "r²SCAN", "starting_structure": "a measured one from the Crystallography Open Database"}, "notes_on_the_results": {"notes": ["Thermal expansion, quasi-harmonic to first order, in the learned potential PET-MAD, which learned r²SCAN. The potential itself relaxed the crystal, to 22.22 Å³ per atom, and every value here is for that structure, which DFT didn't relax. The phonons are on a dense mesh, with the crystal pulled and pushed a little. It leaves out electrons, spins, defects, melting and other changes of phase, and any anharmonicity beyond the modes' shift with strain.", "At 300 K the mean linear coefficient is 45.1 × 10⁻⁶/K. The mean coefficient is 34.5 at 100 K, 43.1 at 200 K and 45.8 at 400 K. By 500 K its mean length has changed by over 1.7%, beyond which this first-order theory isn't trusted. At face value, and if the crystal stays solid, it gives an average of 46.3 from 300 to 1000 K, which isn't counted as a result. The modes and the stiffness are kept as at 0 K, so a real crystal's coefficient usually rises further when hot.", "At 300 K the coefficient is the mean Grüneisen parameter, 2.22, times the heat capacity, 1.77 J/(K cm³), over three times the bulk modulus, 29.1 GPa by Reuss's bound, all at the volume that zero-point motion gives at 0 K. The first two multiply to the thermal pressure coefficient, by which the pressure rises at fixed volume: 3.93 MPa/K.", "The lower half of the modes, at 77 cm⁻¹ on average and with 92% of their kinetic energy on Rb, have a Grüneisen parameter of 1.89, and add 19.7 × 10⁻⁶/K to the mean coefficient. For the upper half (180 cm⁻¹, 92% on F) those are 2.56 and 25.4.", "Zero-point motion changes the static crystal's volume by +1.29%, and warming to 300 K by a further +3.10%. That takes the bulk modulus from the static crystal's 31.4 GPa to 23.7. The heat capacity at 300 K is 24.0 J/(K·mol of atoms) at constant volume, and 26.2 at constant pressure."]}, "run_times": {"this_calculation": ["The learned potential PET-MAD, relaxation (2 atoms): 13 s on 4 vCPUs (AMD EPYC).", "The learned potential PET-MAD, relaxation, and quasi-harmonic phonons in supercells (2-atom unit cell): 40 s on 4 vCPUs (AMD EPYC).", "Together these used 3.5 vCPU-minutes."]}}